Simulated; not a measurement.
{"property": "migration barrier of a dopant or an impurity", "host": "Cu2O", "host_structure": "cuprite", "guest": "Ca", "defect": "interstitial Ca", "charge": 2, "unpaired_electrons": 0, "choice_of_charge": "Only this charge was tried. It needn't be the stable one at a given Fermi level.", "definition": "The highest point of the lowest path that was found on which the guest can travel without end in at least one direction, counted from the defect's lowest form (a form is a relaxed local minimum), at a fixed charge and spin. As for diffusion in equilibrium, the path needn't pass through that form, though a guest that starts there has to get out of it first. The guest may take a host atom's site while that atom stays beside it (within 3.3 Å for the lowest form, unless the path has a lower one, and about 4.7 Å on the way, or 0.3 Å more in the larger cell). It leaves out the energy to form the defect, and any trapping at others.", "method": "Plane-wave PAW DFT in our DFT code, on the host's r²SCAN lattice, with the supercell fixed and all atoms free. Forms were relaxed from many starts and joined by climbing-image elastic bands, in r²SCAN at 420 eV, in 96 sites with one mean-value k-point. The search then went on from its low forms and hops in 192 sites with one mean-value k-point. In all it took 55 relaxations and 48 bands in r²SCAN. r²SCAN's barrier is from single points on the deciding structures, at 520 eV with 2×2×2 k-points. HSE06's adds to each of those the change from r²SCAN to HSE06 in the 96-site cell, where both relaxed the forms and the bands. HSE06 had no search of its own. The barrier has no spin polarisation. Single points at 420 eV, with the searches' k-points, then tested the lowest form and the highest saddle against r²SCAN's triplet and, if that lay under 2.5 eV above, against a start with opposite spins. Warnings about magnetism can come from those. A charged cell has a uniform background, and no correction, which would nearly cancel in a barrier. There is no zero-point, thermal, spin–orbit or added dispersion term.", "known_errors": "Against measured barriers of interstitials, r²SCAN missed 13 in covalent semiconductors, mostly silicon, by 0.11 eV on average (at worst 0.75 too low); 5 of H, Li and He in TiO₂, SnO₂ and In₂O₃ by 0.42 eV on average (at worst 1.15 too low); and 10 loosely measured ones, most in nitrides, by 0.43 eV on average (at worst 1.15 too low). HSE06 did about as well. None was of a halogen or in HfO₂, ZrO₂ or Al₂O₃, and a measured barrier can include trapping or be along a harder direction. The search can miss a lower form or path. A second one, with other random starts and twice the effort, moved 3 of 97 barriers by over 0.1 eV. VASP, on the same structures, came within 0.02 eV of 18 r²SCAN barriers of closed-shell defects in hosts with a gap, on average, and 0.11 at worst.", "migration_barrier_eV": {"r2SCAN": 0.15, "HSE06": 0.06}, "r2SCAN_barrier_is_for_travel": "in all three dimensions", "directions": {"about": "These are r²SCAN's as relaxed, and those by extent count from form A. Directions and planes are in the conventional cell, and stand for their equivalents, which together may span more dimensions than one path does. All but the lowest had a lighter search, and so are upper bounds.", "r2SCAN_barriers_by_extent_of_travel_eV": {"in all three dimensions": 0.14}}, "path": {"about": "Structures and energies here are r²SCAN's as relaxed, before the final single points, and energies count from form A. A letter stands for all of a form's copies by symmetry, and a hop may be taken either way. Up to five of the lowest forms are listed, with those on the path. Other atoms than those named may lie well off their sites.", "forms": {"A": {"r2SCAN_energy_eV": 0.0, "is": "Ca between the sites, with a displaced Cu atom 3.0 Å from it. Nearest to the guest are 4 O at 2.20 to 2.37 Å."}, "B": {"r2SCAN_energy_eV": 0.05, "is": "Ca between the sites. Nearest to the guest are 2 O at 2.27 Å, 4 O at 2.51 to 2.52 Å and 4 Cu at 2.74 Å."}, "C": {"r2SCAN_energy_eV": 0.13, "is": "Ca between the sites. Nearest to the guest are 4 O at 2.26 Å and 2 Cu at 2.68 Å."}, "D": {"r2SCAN_energy_eV": 0.29, "is": "Ca between the sites, with a displaced Cu atom 2.9 Å from it. Nearest to the guest are 4 O at 2.20 to 2.34 Å."}, "E": {"r2SCAN_energy_eV": 0.55, "is": "Ca between the sites, with a displaced Cu atom 3.1 Å from it. Nearest to the guest are 4 O at 2.26 to 2.32 Å and 1 Cu at 2.82 Å."}}, "hops": [{"hop": 1, "between": ["A", "B"], "largest_moves": "Cu by 2.0 Å and Ca by 1.2 Å", "r2SCAN_energies_along_it_eV": [0.0, 0.03, 0.14, 0.12, 0.12, 0.13, 0.05], "is_the_highest": true}, {"hop": 2, "between": ["A", "A"], "largest_moves": "Ca by 1.0 Å", "r2SCAN_energies_along_it_eV": [0.0, 0.02, 0.03, 0.03, 0.0]}], "a_sequence_of_hops_that_repeats": [1, 1, 2], "at_the_highest_saddle": "Nearest to the guest are 3 O at 2.24 to 2.26 Å and 2 O at 2.54 Å."}, "r2SCAN_as_relaxed_by_sites_in_the_supercell_eV": {"96": 0.27, "192": 0.14, "96, for the larger cell's form and saddle": 0.36}, "structures": {"about": "The cells are the host's r²SCAN ones. The atoms are those within 4.5 Å of the guest, in Å from it, as r²SCAN relaxed them. The saddle needn't lie beside the lowest form.", "space_group": "Pn-3m (224)", "conventional_cell_ang": [[4.246, 0.0, 0.0], [0.0, 4.246, 0.0], [0.0, 0.0, 4.246]], "supercell_ang": [[8.491, 8.491, 8.491], [-8.491, 8.491, -8.491], [-8.491, 8.491, 8.491]], "lowest_form": ["Ca 0.00 0.00 0.00", "O 0.22 -1.23 -1.81", "O -1.93 1.14 0.36", "O 2.10 0.96 0.29", "O 0.19 -1.02 2.13", "Cu 1.97 -0.06 2.02", "Cu 1.49 2.37 -0.81", "Cu 1.38 -2.40 -0.96", "Cu -0.86 -2.43 1.48", "Cu -1.09 2.36 1.54", "Cu -2.94 0.02 -0.80", "Cu 1.25 -0.19 -2.93", "Cu -2.94 0.14 1.63", "Cu 3.32 -0.03 -0.70", "Cu -0.80 -0.06 3.38", "O 0.15 3.18 -1.82", "Cu -0.86 2.11 -2.93", "Cu -0.84 -2.22 -2.90", "Cu -2.92 2.43 -0.61", "O -1.92 -3.39 0.30", "Cu -3.02 -2.44 -0.85", "O 0.31 3.09 2.49", "O 2.41 -3.21 0.34", "Cu 3.28 2.00 1.29", "Cu 1.19 -2.10 3.31", "Cu 1.38 2.01 3.54", "Cu 3.46 -2.14 1.42", "Cu -0.88 4.24 -0.71", "Cu -3.04 -0.20 -3.20"], "highest_saddle": ["Ca 0.00 0.00 0.00", "O -0.11 -1.58 -1.58", "O 2.18 0.41 0.41", "O -2.16 0.45 0.46", "O -0.03 2.07 -1.47", "O -0.03 -1.47 2.07", "Cu 1.84 -0.73 1.99", "Cu 1.84 1.99 -0.73", "Cu -2.50 -0.92 -0.92", "Cu -1.49 1.74 1.74", "Cu 1.02 -0.77 -2.82", "Cu 1.02 -2.82 -0.77", "Cu -1.12 1.33 -2.78", "Cu -1.12 -2.78 1.33", "Cu 3.30 -0.63 -0.63", "O 0.14 2.42 2.42", "Cu -1.05 3.36 -0.60", "Cu -1.05 -0.60 3.36", "Cu -3.27 1.50 -0.61", "Cu -3.27 -0.61 1.50", "Cu 3.31 1.45 1.45", "Cu -1.14 -2.65 -2.65", "Cu 1.19 3.54 1.39", "Cu 1.19 1.39 3.54", "Cu 0.88 3.28 -2.63", "Cu 0.88 -2.63 3.28", "O 2.17 0.34 -3.75", "O 2.17 -3.75 0.34"]}, "warnings_in_any_run_including_those_set_aside": {"cutoff_below_recommended": "The cutoff of 420 eV is below the recommended 500 eV.", "neb_end_point": "The last end point is roughly 0.002 eV above its minimum, with a residual force of 0.0283 eV/Å, so the barrier from this end point is underestimated.", "lost_moment": "An atom or the cell lost its initial magnetic moment.", "no_starting_moments": "The calculation may have missed a lower-energy magnetic state."}, "run_times": ["a first look at one charge, with several r²SCAN relaxations side by side, in our DFT code (97 atoms): 358 s on 16 vCPUs (AMD EPYC).", "a stretch of the search, which is many r²SCAN relaxations and elastic bands, in our DFT code, 5 runs (97 to 193 atoms): 2,460 to 8,162 s each on 16 vCPUs (AMD EPYC).", "r²SCAN single point, in our DFT code, 2 runs (97 atoms): 34 to 38 s each on 16 vCPUs (AMD EPYC).", "r²SCAN single point, at the higher cutoff and on the finer mesh, in our DFT code, 7 runs (193 atoms): 234 to 394 s each on 16 vCPUs (AMD EPYC).", "relaxations in r²SCAN and then in HSE06, in our DFT code, 3 runs (97 atoms): 150 to 190 s each on 16 vCPUs (AMD EPYC).", "elastic bands in r²SCAN and then in HSE06, with their ends' relaxations, in our DFT code, 4 runs (97 atoms): 751 to 1,415 s each on 16 vCPUs (AMD EPYC).", "HSE06 single point, in our DFT code (97 atoms): 141 s on 16 vCPUs (AMD EPYC).", "r²SCAN single points that test a closed shell against spin-polarised states, in our DFT code (193 atoms): 767 s on 16 vCPUs (AMD EPYC).", "r²SCAN and HSE06 single points that test a closed shell against spin-polarised states, in our DFT code, 2 runs (97 atoms): 794 to 826 s each on 16 vCPUs (AMD EPYC)."]}